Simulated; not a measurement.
{"formula": "Rb2ZrF6", "space_group": "P-3m1", "property": "core-level binding energy in X-ray photoemission", "of": {"line": "Zr 3d5/2"}, "method": {"name": "HSE06 without the valence electrons' spin–orbit coupling, with a core electron taken out of one atom in a supercell of 54 atoms, and the valence electrons relaxed (ΔSCF)", "program": "dft", "known_error": "In our tests without moments, this calculation in HSE06 put 15 measured lines of elements past Ti too low by 0.4 to 2.8 eV, so only differences between one element's crystals should be set against measurements."}, "notes": ["The hole leaves the supercell charged. The DFT code adds 0.98 eV for its periodic images, with the electrons' permittivity of 2.1 to 2.2 that it gives in r²SCAN.", "Counted from the valence band's top, an energy tells as much of that top as of the atom's charge, and a spectrum that is counted from the Fermi level would lie higher.", "The energies are the calculation's own, with no measured line to set their scale. In the supercell, the DFT code's search for a lower state of the electrons was off. Satellites, vibrations and surfaces are left out.", "The remaining notes are on the crystal's structure and ground state.", "The gap of a halide in r²SCAN is typically 25 to 35% too narrow, by our tests."], "values": {"binding_energy_from_the_valence_band_top_eV": 177.37, "counted_from": "the valence band's top"}, "structure": {"cell": {"a": 6.124, "c": 4.766}, "sites": [["Rb", "2d", "1/3", "2/3", 0.3019], ["Zr", "1a", 0, 0, 0], ["F", "6i", 0.1592, 0.8408, 0.7691]], "relaxed_in": "r²SCAN", "starting_structure": "a measured one from the Crystallography Open Database"}, "ground_state": {"method": "r²SCAN", "program": "dft", "energy_above_hull_meV_per_atom": 0, "magnetic_order": "none"}, "notes_on_the_results": {"notes": ["The same calculation in plain r²SCAN gives 179.51 eV. Part of that difference is the core's own, and alike in all of the element's crystals."]}, "run_times": {"this_property": ["HSE06 single point (9 atoms, 48 k-points): 11 s on 16 vCPUs (AMD EPYC).", "r²SCAN DFPT permittivity and Born charges with their ground state (9 atoms, 80 k-points, further k-points of its own for the field's response): 11 s on 4 vCPUs (AMD EPYC).", "pydefect, image-charge correction: 2 s on 4 vCPUs (AMD EPYC).", "HSE06 ΔSCF core-level binding energy from a ground state and a spin-polarised core-hole run (54 atoms, 2×2×2 k-mesh): 7.5 min on 32 vCPUs (AMD EPYC).", "r²SCAN single point (9 atoms, 48 k-points): 5 s on 4 vCPUs (AMD EPYC).", "r²SCAN ΔSCF core-level binding energy from a ground state and a spin-polarised core-hole run (54 atoms, 2×2×2 k-mesh): 52 s on 16 vCPUs (AMD EPYC).", "Together these used 4.3 vCPU-hours."]}}